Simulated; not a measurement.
{"formula": "C11H14N2O4S", "space_group": "P2_1", "property": "band gap", "method": {"name": "HSE06, without phonons or spin–orbit coupling, but for the values that name the coupling", "program": "dft", "known_error": "In our tests on crystals of molecules or rare-gas atoms, HSE06's gap was 2 to 4.6 eV narrower than our G₀W₀'s and 3.8 narrower than one measured band gap, though 0.3 above one edge of absorption."}, "notes": ["Coordinates of k are in the reciprocal axes of the conventional cell."], "structure": {"cell": {"a": 4.999, "b": 9.216, "c": 13.125, "beta": 99.25}, "sites": [["C", "2a", 0.05, 0, 0.2534], ["C", "2a", 0.0939, 0.9158, 0.083], ["C", "2a", 0.1313, 0.4981, 0.9583], ["C", "2a", 0.1841, 0.9173, 0.1889], ["C", "2a", 0.1745, 0.5843, 0.7873], ["C", "2a", 0.2314, 0.6223, 0.3733], ["C", "2a", 0.2624, 0.5829, 0.8941], ["C", "2a", 0.2782, 0.9112, 0.7918], ["C", "2a", 0.2918, 0.1502, 0.8565], ["C", "2a", 0.3174, 0.6721, 0.7201], ["C", "2a", 0.3575, 0.6266, 0.6265], ["H", "2a", 0.1235, 0.0032, 0.3358], ["H", "2a", 0.1175, 0.7235, 0.3668], ["H", "2a", 0.1226, 0.5395, 0.4095], ["H", "2a", 0.1521, 0.1163, 0.9074], ["H", "2a", 0.1972, 0.8519, 0.0317], ["H", "2a", 0.1829, 0.2072, 0.7898], ["H", "2a", 0.2039, 0.4954, 0.0406], ["H", "2a", 0.2701, 0.5852, 0.2982], ["H", "2a", 0.3053, 0.5171, 0.6006], ["H", "2a", 0.3627, 0.8564, 0.2221], ["H", "2a", 0.3672, 0.3252, 0.2402], ["H", "2a", 0.4475, 0.2206, 0.8973], ["H", "2a", 0.4385, 0.6467, 0.9259], ["H", "2a", 0.4535, 0.823, 0.5626], ["O", "2a", 0.0354, 0.9039, 0.7936], ["O", "2a", 0.3191, 0.0147, 0.5312], ["O", "2a", 0.3184, 0.2703, 0.5933], ["O", "2a", 0.4333, 0.0276, 0.8234], ["N", "2a", 0.4316, 0.8056, 0.7581], ["N", "2a", 0.4863, 0.7134, 0.5617], ["S", "2a", 0.4541, 0.1535, 0.5496]], "relaxed_in": "r²SCAN+rVV10", "starting_structure": "a measured one from the Crystallography Open Database"}, "values": {"band_gap_eV": 4.06, "gap_type": "indirect", "valence_top_at": "zone-boundary point k = (0.5, 0, 0)", "conduction_bottom_at": "zone-boundary point k = (0, 0, 0.5)", "least_direct_gap_eV": 4.23, "least_direct_gap_at": "zone-boundary point k = (0.5, 0, 0)", "band_gap_with_spin_orbit_eV": 4.06}, "ground_state": {"method": "r²SCAN+rVV10", "program": "dft", "energy_above_hull_meV_per_atom": 217, "band_gap_eV": 3.27, "magnetic_order": "none"}, "notes_on_the_results": {"notes": ["Spin–orbit coupling doesn't change the gap in r²SCAN on this structure, and so is taken not to change HSE06's."]}, "run_times": {"this_property": ["HSE06 single point with band energies (64 atoms, 12 k-points, bands at 6 k-points): 66 s on 16 vCPUs (Intel Xeon).", "r²SCAN single point, 2 runs (64 atoms): 20 s (72 k-points) and 22 s (16 k-points) on 16 vCPUs (Intel Xeon).", "r²SCAN single point with band energies, 3 runs (64 atoms, 16 k-points): from 17 s (bands at 10 k-points) to 51 s (bands at 68 k-points) on 16 vCPUs (Intel Xeon), summing to 95 s.", "r²SCAN+SOC single point with band energies (64 atoms, 16 k-points, with a search for the band edges over many further k-points): 3.6 min on 16 vCPUs (Intel Xeon).", "Together these used 1.9 vCPU-hours.", "Of these, the runs added for a study of the band edges with spin–orbit coupling (methods run: r²SCAN, r²SCAN+SOC) used 94 vCPU-minutes.", "A calculation may also rest on runs that weren't added for it."]}}